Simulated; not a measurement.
{"formula": "KMnCmWO6", "space_group": "P2_1", "property": "electric field gradients and quadrupole couplings", "method": {"name": "r²SCAN+U (U = 1.7 eV on Mn and 3 eV on W)", "program": "dft", "known_error": "In our tests on 74 crystals, none a known magnet or with a U, 83 quadrupole couplings lay typically 10% from the measured ones, but small ones can be far off, and in four salts with nearly degenerate d orbitals Fe's Mössbauer splittings were mostly 1.6 to 3 times too large."}, "notes": ["The gradients are for atoms at rest. Vzz is the tensor's principal value of largest size. A coupling is the size of eQVzz/h, for the isotope's tabulated quadrupole moment Q (Stone, IAEA, INDC(NDS)-0833, 2021). A site's number counts its element's sites in the structure's order.", "Spin–orbit coupling is left out, which can move the gradients at and beside Cm and W. In our tests it moved some heavy elements' by next to nothing, and Bi's in Bi₂Se₃ by over half.", "We haven't compared a gradient at W with measurement, so the known error doesn't cover it.", "The gradients are those of the magnetic state, whose order, uneven filling of the orbitals or slight distortion can give a site a gradient or an asymmetry that the structure's symmetry forbids. Where it makes a site's atoms differ, the largest is given. An NQR line leaves out the hyperfine field of that order, which would split it.", "The remaining notes are on the crystal's structure and ground state.", "Nearly all the compounds of Cm from which the hull is built are copies of like elements' compounds, so a missing competing phase is likelier than usual.", "In our tests on oxides, the gap in r²SCAN with a U missed measured ones by 0.5 eV on average, and was about as often too wide as too narrow.", "r²SCAN+U can choose the wrong magnetic order, or give one to a crystal that really has none."], "caution": "Some of these results are doubtful; see the notes after them.", "values": {"sites": {"K": {"Vzz_1e21_V_per_m2": 1.42, "asymmetry": 0.69, "isotope": "39K", "quadrupole_coupling_size_MHz": 2.08, "highest_NQR_line_MHz": 1.12}, "Mn": {"Vzz_1e21_V_per_m2": -0.69, "asymmetry": 0.97, "isotope": "55Mn", "quadrupole_coupling_size_MHz": 5.54, "highest_NQR_line_MHz": 1.47}, "Cm": {"Vzz_1e21_V_per_m2": null}, "W": {"Vzz_1e21_V_per_m2": 5.12, "asymmetry": 0.68}, "O1": {"Vzz_1e21_V_per_m2": 2.14, "asymmetry": 0.97, "isotope": "17O", "quadrupole_coupling_size_MHz": 1.33, "highest_NQR_line_MHz": 0.352}, "O2": {"Vzz_1e21_V_per_m2": 3.42, "asymmetry": 0.63, "isotope": "17O", "quadrupole_coupling_size_MHz": 2.11, "highest_NQR_line_MHz": 0.595}, "O3": {"Vzz_1e21_V_per_m2": 2.51, "asymmetry": 0.57, "isotope": "17O", "quadrupole_coupling_size_MHz": 1.56, "highest_NQR_line_MHz": 0.442}, "O4": {"Vzz_1e21_V_per_m2": 1.54, "asymmetry": 0.08, "isotope": "17O", "quadrupole_coupling_size_MHz": 0.953, "highest_NQR_line_MHz": 0.286}, "O5": {"Vzz_1e21_V_per_m2": 2.61, "asymmetry": 0.05, "isotope": "17O", "quadrupole_coupling_size_MHz": 1.62, "highest_NQR_line_MHz": 0.484}, "O6": {"Vzz_1e21_V_per_m2": 3.24, "asymmetry": 0.33, "isotope": "17O", "quadrupole_coupling_size_MHz": 2.01, "highest_NQR_line_MHz": 0.59}}}, "structure": {"cell": {"a": 5.575, "b": 5.656, "c": 8.168, "beta": 90.56}, "sites": [["K", "2a", 0.2457, 0, 0.002], ["Mn", "2a", 0.2537, 0.5261, 0.7548], ["Cm", "2a", 0.2547, 0.0688, 0.5007], ["W", "2a", 0.2378, 0.5171, 0.248], ["O", "2a", 0.0356, 0.2057, 0.7559], ["O", "2a", 0.0621, 0.231, 0.2413], ["O", "2a", 0.1641, 0.4887, 0.4954], ["O", "2a", 0.2903, 0.523, 0.0267], ["O", "2a", 0.4463, 0.7807, 0.3097], ["O", "2a", 0.4828, 0.8146, 0.689]], "relaxed_in": "r²SCAN+U (U = 1.7 eV on Mn and 3 eV on W)", "starting_structure": "a guess, made by putting other elements into another crystal's structure, with its cell estimated from like compounds, by learned potentials and a fit to DFT's volumes"}, "ground_state": {"method": "r²SCAN+U", "program": "dft", "energy_above_hull_meV_per_atom": 0, "magnetic_order": "antiferromagnetic"}, "notes_on_the_results": {"notes": ["In 10²¹ V/m², Vzz comes out as −24.3 (asymmetry 0.38) at Cm. That isn't given as a value, since the f shell may be partly filled, and this calculation can't be relied on for which of its orbitals are filled.", "By Löwdin's projections, Mn's d orbitals hold 5.21 electrons, and dxy + dx²−y² − (dxz + dyz)/2 − dz² is 0.00, with z along the axis of Vzz. These counts move charge from anions to cations, so they compare only between sites with like neighbours, and to about 0.03 electron. A positive imbalance makes Vzz more positive, but uneven p orbitals, which aren't counted, often outweigh it.", "Where the asymmetry is near 1, Vzz's sign and axis say little."]}, "run_times": {"this_property": ["r²SCAN+U single point with electric field gradients (40 atoms, 84 k-points, spin-polarised): 80 s on 16 vCPUs (Intel Xeon).", "r²SCAN+U single point (40 atoms, 84 k-points, spin-polarised): 3.5 min on 16 vCPUs (Intel Xeon).", "Together these used 77 vCPU-minutes."]}}